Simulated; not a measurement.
{"formula": "ZrNbAs", "space_group": "Pnma", "property": "orbital make-up of the electronic states", "method": {"name": "r²SCAN, with Löwdin's projections of the states", "program": "our DFT code", "known_error": "In our tests on 61 crystals, our DFT code and VASP agreed within 0.05 eV on a centre and 1 point on a share nine times in ten, but another choice of orbitals often changes a share by 10 to 60% of itself, and typically moves a centre by 0.1 eV, or by 0.3 for an early metal's d and 0.7 for a metal's p."}, "notes": ["Our DFT code projects the states on free atoms' orbitals, made orthogonal by Löwdin's method, and our own script averages over energy, so counts and shares are approximate.", "A shell's centre is the mean energy of the middle 80% of its filled states, over all its element's atoms, and its marks are the means around their 10% and 90% points. Its count includes its share of the bonds, so a formally empty shell has one too.", "Energies are from the Fermi level, and states are counted down to −17 eV. A shell may have gaps between its marks, so its centre is a mean and needn't be a level. Weight in a distant band can pull a mark far out, and the centre too.", "Densities of states are of both spins, and are converged to about 5%, except beside narrow peaks and in dips. Those at the Fermi level are averaged over about 0.1 eV, so beside a steep edge they take in its tail.", "The rest of the states lies in shells that aren't named, such as most elements' outer s, or in no orbital, as between the atoms. Most metals' empty p shells aren't projected on, so their neighbours' counts and shares take in part of that weight."], "values": {"filled_shells": {"Zr 4d": {"electrons_per_atom": 3.1, "centre_eV": -2.5, "lower_mark_eV": -6.5, "upper_mark_eV": -0.7}, "Nb 4d": {"electrons_per_atom": 4.4, "centre_eV": -2.49, "lower_mark_eV": -6.0, "upper_mark_eV": -0.9}, "As 4s": {"electrons_per_atom": 1.4, "centre_eV": -12.4, "lower_mark_eV": -12.9, "upper_mark_eV": -10.8}, "As 4p": {"electrons_per_atom": 3.6, "centre_eV": -4.65, "lower_mark_eV": -6.0, "upper_mark_eV": -2.8}}, "states_at_the_fermi_level_per_eV_per_atom": 0.46, "mean_states_per_eV_per_atom_in_ranges_from_the_fermi_level": {"−1.5 to 0 eV": 0.48, "−0.3 to 0 eV": 0.39, "0 to 0.3 eV": 0.45, "0 to 1.5 eV": 0.64}, "shares_at_the_fermi_level_percent": {"Zr 4d": 45, "Nb 4d": 42, "As 4p": 6, "As 4s": 1, "the rest": 6}, "states_at_the_fermi_level_per_eV_per_atom_of_its_element": {"Zr 4d": 0.63, "Nb 4d": 0.59, "As 4s": 0.011, "As 4p": 0.084}}, "structure": {"cell": {"a": 7.045, "b": 3.645, "c": 8.539}, "sites": [["Zr", "4c", 0.0433, 0.25, 0.1676], ["Nb", "4c", 0.1343, 0.25, 0.5596], ["As", "4c", 0.2539, 0.25, 0.858]], "relaxed_in": "r²SCAN", "starting_structure": "a calculated one, made by putting other elements into a structure from the Materials Project or the Crystallography Open Database and relaxing it with the learned potential PET-OMat"}, "ground_state": {"method": "r²SCAN", "program": "our DFT code", "energy_above_hull_meV_per_atom": 0, "magnetic_order": "none"}, "notes_on_the_results": {"notes": ["Within 1.5 eV of the Fermi level the density of states, per eV and atom and averaged over about 0.1 eV, is highest (1.26) at the lower end of that range. Within 1.5 eV of the Fermi level it is lowest (0.24) at −0.50 eV."]}, "run_times": {"this_property": ["Our DFT code, r²SCAN single point with density of states (12 atoms, 200 k-points, 1,440-point k-mesh for the density of states): 33 s on 16 vCPUs (AMD EPYC)."]}}